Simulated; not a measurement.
{"series": "ZrO2 with 1 X on cation sites and 1 anion vacancy, in a cell of 32 formula units, as a (111) film at -1% strain", "what_changes": "the element X", "about": "These values are gathered from the members' own records, and the series may have further members that aren't given here. A pair of members is compared in the methods that have both. The methods disagree on it if two put it in opposite orders, each by more than any stated margin, and it's otherwise too close to tell if one is within that margin. Signs are counted likewise. A percentage is null where the mean size is within the margin. Agreement between methods doesn't show that they're right.", "quantities": [{"quantity": "the tetragonal (P4₂/nmc) phase's energy over that of the polar phase in the film's named orientation, in meV per formula unit"}, {"quantity": "the best-oriented polar phase's energy over that of the polar phase in the film's named orientation, in meV per formula unit"}, {"quantity": "the polar phase's gap, in eV", "methods_and_checks": ["DFT, from structures that the learned potential PET-MAD proposed. Each semilocal functional has its own relaxations, and any other method is a single point on those of r²SCAN+rVV10. A film is a bulk cell, strained from its own composition's stress-free polar phase. The gap counts a defect's level. The nearest checks against measurements follow. The HSE06 gap, against a film of Hf0.5Zr0.5O2: 6% too high on 1 value (mark 10%). This met our marks."], "agreement": {"margin": 0.03, "all methods": {"on_each_pair's_order": {"agree": 5, "disagree": 0, "too_close_to_tell": 1}}}}, {"quantity": "the barrier to uniform reversal by the tetragonal structure, in meV per formula unit"}, {"quantity": "the barrier to uniform reversal across the cation planes, in meV per formula unit"}, {"quantity": "the barrier on the lowest free path found, in meV per formula unit"}, {"quantity": "the polarisation that reverses by the tetragonal structure, in μC/cm²", "methods_and_checks": ["DFT, from structures that the learned potential PET-MAD proposed. Each semilocal functional has its own relaxations, and any other method is a single point on those of r²SCAN+rVV10. A film is a bulk cell, strained from its own composition's stress-free polar phase. The nearest checks against measurements follow, for r²SCAN+rVV10. The polarisation by the tetragonal route, against spontaneous ones inferred from Y-doped HfO2 films: 12% off on 3 values (mark 20%). This met our marks. That polarisation, against √3 times the remanent one of (111) HfO2 films with Ce, Y or Zr: 2.1 times as large on 5 values (mark 20%); the changes are 46% off; 2 of 2 go the right way. This missed our marks. A remanent value counts only the part of a film that is polar and switches."], "agreement": {"margin": 0.3, "all methods": {"on_each_pair's_order": {"agree": 2, "disagree": 0, "too_close_to_tell": 1}}}}, {"quantity": "the polarisation that reverses across the cation planes, in μC/cm²", "methods_and_checks": ["DFT, from structures that the learned potential PET-MAD proposed. Each semilocal functional has its own relaxations, and any other method is a single point on those of r²SCAN+rVV10. A film is a bulk cell, strained from its own composition's stress-free polar phase. The nearest checks against measurements follow, for r²SCAN+rVV10. The polarisation by the tetragonal route, against spontaneous ones inferred from Y-doped HfO2 films: 12% off on 3 values (mark 20%). This met our marks. That polarisation, against √3 times the remanent one of (111) HfO2 films with Ce, Y or Zr: 2.1 times as large on 5 values (mark 20%); the changes are 46% off; 2 of 2 go the right way. This missed our marks. A remanent value counts only the part of a film that is polar and switches."], "agreement": {"margin": 0.3, "all methods": {"on_each_pair's_order": {"agree": 5, "disagree": 0, "too_close_to_tell": 1}}}}]}